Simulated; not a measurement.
{"formula": "CsGeBr3", "space_group": "R3m", "property": "an insulator's gap by GW with its levels iterated, and r²SCAN's screening held", "method": {"name": "evGW₀, starting from the crystal as relaxed in r²SCAN+rVV10", "program": "VASP 6.6.1; our DFT code", "as_run": ["evGW₀, by VASP on top of our DFT code's G₀W₀, on the structure that r²SCAN+rVV10 relaxed in our DFT code, without spin–orbit coupling or phonons. The levels in G are iterated, while the orbitals and the screening stay r²SCAN's."], "by_quantity": ["band gap, least direct gap: evGW₀"], "in_general": "The quasiparticle levels are put back into the Green's function until they reproduce themselves, while the orbitals and the screening stay r²SCAN's. That suits s and p semiconductors, and fails where r²SCAN's bands are poor. Spin–orbit coupling and phonons are left out. On nine simple solids it missed measured gaps, with phonons' effect removed, by 0.1 eV on average and 0.4 at worst. Our DFT code calculates the first step and VASP the further cycles. Our own scripts extrapolate the first step in plane waves and k-points, add the cycles' change, and interpolate onto denser bands."}, "notes": ["evGW₀, by VASP on top of our DFT code's G₀W₀, on the structure that r²SCAN+rVV10 relaxed in our DFT code, without spin–orbit coupling or phonons. The levels in G are iterated, while the orbitals and the screening stay r²SCAN's."], "values": {"band_gap_by_evGW₀_in_eV": 2.33, "least_direct_gap_by_evGW₀_in_eV": 2.33}, "structure": {"cell": {"a": 7.827, "c": 9.849}, "sites": [["Cs", "3a", 0, 0, 0], ["Ge", "3a", 0, 0, 0.4767], ["Br", "9b", 0.1606, 0.8394, 0.3423]], "relaxed_in": "r²SCAN+rVV10", "starting_structure": "a calculated one from the Materials Project"}, "notes_on_the_results": {"notes": ["Band gap by evGW₀: 2.33 eV, direct, at the zone-boundary point k = (0, 0, 1.5). Here k is in the reciprocal axes of the conventional cell.", "Between the two edge states r²SCAN gives a gap of 1.22 eV, one step of GW from it gives 2.20 and evGW₀ gives 2.33.", "One step keeps only the share Z of the correction, 0.78 at the top and 0.79 at the bottom, and iterating the levels restores part of the rest.", "Convergence: the first step is our DFT code's, extrapolated in its k-mesh and basis, with a remainder that is fitted to higher cutoffs in small cells. What the cycles add to it is VASP's, on 16 k-points with the screening cut off at 100 eV. The numerical error is about ±0.08 eV, its largest part from the first step's extrapolations."], "on_the_method": {"caveats": ["The numerical error is about ±0.08 eV, its largest part from the first step's extrapolations."], "uncertainty_of_the_calculation": {"band gap": "0.08 eV"}}}, "run_times": {"this_calculation": ["Our DFT code, G₀W₀@r²SCAN quasiparticle energies with their ground state, 6 runs (5 atoms): from 5 s (2 k-points, 418 bands, 100 eV screening cutoff) to 54 s (2 k-points, 1,695 bands, 260 eV screening cutoff) on 4 vCPUs (AMD EPYC), summing to 2.5 min.", "Our DFT code, G₀W₀@r²SCAN quasiparticle energies with their ground state (5 atoms, 6×6×6 k-mesh, 418 bands, 100 eV screening cutoff): 87 s on 16 vCPUs (Intel Xeon).", "Our DFT code, r²SCAN+rVV10 single point with band energies, 2 runs (5 atoms, 54 k-points): 4 s (bands at 2 k-points) and 6 s (bands at 36 k-points) on 4 vCPUs (AMD EPYC)."]}}